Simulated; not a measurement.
{"series": "the step X–H → bare X + H on a nearby anion (X is the site's own atom), at the dangling bonds in a stack of Al₂O₃ on GaN(0001)", "what_changes": "the site", "about": "These values are gathered from the members' own records, and the series may have further members that aren't given here. A pair of members is compared in the methods that have both. The methods disagree on it if two put it in opposite orders, each by more than any stated margin, and it's otherwise too close to tell if one is within that margin. Signs are counted likewise. A percentage is null where the mean size is within the margin. Agreement between methods doesn't show that they're right.", "quantities": [{"quantity": "the barrier from the start, in eV", "methods_and_checks": ["Plane-wave PAW DFT, with waves that fade out about a cutoff of 510 eV and end at 561, the one k-point (¼, ¼, ¼) and 0.01 eV of Gaussian smearing. A learned potential proposed each route, and r²SCAN and HSE06 each relaxed its ends and its elastic band, unless a member's note says otherwise. The other hybrids are single points on HSE06's path, and the other functionals on r²SCAN's. Each member has its own lowest route, so the partner atoms can differ, as well as what the series changes. A route has a start and an end. Each is this route's own local minimum, with the reactants or the products side by side, and their lowest form can lie well under it. Against 10 measured activation energies of H₂'s reaction with dangling bonds and of the H's loss, with zero-point terms, HSE06 was 0.35 eV off on average (16% of their size). That missed our marks, but beat predicting no change between like cases. The others' mean misses were: HISS 0.36 eV (17%), r²SCAN 0.39 eV (18%). At the Si and Ge of a channel, its barriers counted from H₂ in the gas were on average 0.33 eV too low (21%), and its energies to free an H atom 0.48 eV too high (18%). Some of the measured barriers count from H₂ dissolved in the oxide, which could move that first error by 0.1 eV (6%) either way. Those are all in Si, SiGe, SiC or SiO₂, and no other material's, passivant's or step's energy was checked. On Al₂O₃ on GaN(0001): The disorder of so small a cell leaves a built-in field of about 0.9 V/nm in the film, in HSE06, which shifts its levels with depth. The Al₂O₃ has partly ordered, following the crystal, with its O in five planes, so it is no true glass, though its band edges are taken as the glass's."], "members": [{"member": "a dangling bond on N, backed by three Ga, at H166, 1.0 Å into the GaN from interface 2, the N face, (000-1), of GaN under Al₂O₃", "note": "The two paths differ in whether Al173–O243 changes, so some of the functionals' spread may come from that.", "HSE06": 1.6, "HISS": 1.65, "r²SCAN": 1.6, "RPBE": 1.62}, {"member": "a dangling bond on N, backed by three Ga, at H167, 1.1 Å into the GaN from interface 2, the N face, (000-1), of GaN under Al₂O₃", "note": "In r²SCAN the end lies under 0.03 eV below the top, and so is hardly a minimum.", "HSE06": 2.18, "HISS": 2.35, "r²SCAN": 2.15, "RPBE": 2.01}], "agreement": {"margin": 0.05, "all methods": {"on_each_member's_sign": {"agree": 2, "disagree": 0}, "on_each_pair's_order": {"agree": 1, "disagree": 0}}, "HISS against HSE06": {"on_each_member's_sign": {"agree": 2, "disagree": 0}, "on_each_pair's_order": {"agree": 1, "disagree": 0}, "mean_difference": 0.11, "mean_absolute_difference_as_percent_of_the_mean_size": 5.8, "mean_absolute_difference_in_changes_between_members_as_percent_of_their_mean_size": 20.7}, "r²SCAN against HSE06": {"on_each_member's_sign": {"agree": 2, "disagree": 0}, "on_each_pair's_order": {"agree": 1, "disagree": 0}, "mean_difference": -0.015, "mean_absolute_difference_as_percent_of_the_mean_size": 0.8, "mean_absolute_difference_in_changes_between_members_as_percent_of_their_mean_size": 5.2}, "RPBE against HSE06": {"on_each_member's_sign": {"agree": 2, "disagree": 0}, "on_each_pair's_order": {"agree": 1, "disagree": 0}, "mean_difference": -0.075, "mean_absolute_difference_as_percent_of_the_mean_size": 5.0, "mean_absolute_difference_in_changes_between_members_as_percent_of_their_mean_size": 32.8}}}, {"quantity": "the reverse barrier, in eV", "methods_and_checks": ["Plane-wave PAW DFT, with waves that fade out about a cutoff of 510 eV and end at 561, the one k-point (¼, ¼, ¼) and 0.01 eV of Gaussian smearing. A learned potential proposed each route, and r²SCAN and HSE06 each relaxed its ends and its elastic band, unless a member's note says otherwise. The other hybrids are single points on HSE06's path, and the other functionals on r²SCAN's. Each member has its own lowest route, so the partner atoms can differ, as well as what the series changes. A route has a start and an end. Each is this route's own local minimum, with the reactants or the products side by side, and their lowest form can lie well under it. Against 10 measured activation energies of H₂'s reaction with dangling bonds and of the H's loss, with zero-point terms, HSE06 was 0.35 eV off on average (16% of their size). That missed our marks, but beat predicting no change between like cases. The others' mean misses were: HISS 0.36 eV (17%), r²SCAN 0.39 eV (18%). At the Si and Ge of a channel, its barriers counted from H₂ in the gas were on average 0.33 eV too low (21%), and its energies to free an H atom 0.48 eV too high (18%). Some of the measured barriers count from H₂ dissolved in the oxide, which could move that first error by 0.1 eV (6%) either way. Those are all in Si, SiGe, SiC or SiO₂, and no other material's, passivant's or step's energy was checked. On Al₂O₃ on GaN(0001): The disorder of so small a cell leaves a built-in field of about 0.9 V/nm in the film, in HSE06, which shifts its levels with depth. The Al₂O₃ has partly ordered, following the crystal, with its O in five planes, so it is no true glass, though its band edges are taken as the glass's."], "members": [{"member": "a dangling bond on N, backed by three Ga, at H166, 1.0 Å into the GaN from interface 2, the N face, (000-1), of GaN under Al₂O₃", "note": "The two paths differ in whether Al173–O243 changes, so some of the functionals' spread may come from that.", "HSE06": 0.09, "HISS": 0.12, "r²SCAN": 0.08, "RPBE": 0.06}, {"member": "a dangling bond on N, backed by three Ga, at H167, 1.1 Å into the GaN from interface 2, the N face, (000-1), of GaN under Al₂O₃", "note": "In r²SCAN the end lies under 0.03 eV below the top, and so is hardly a minimum.", "HSE06": 0.04, "HISS": 0.09, "r²SCAN": 0.01, "RPBE": 0.0}], "agreement": {"margin": 0.05, "all methods": {"on_each_member's_sign": {"agree": 1, "disagree": 0, "too_close_to_tell": 1}, "on_each_pair's_order": {"agree": 0, "disagree": 0, "too_close_to_tell": 1}}, "HISS against HSE06": {"on_each_member's_sign": {"agree": 1, "disagree": 0, "too_close_to_tell": 1}, "on_each_pair's_order": {"agree": 0, "disagree": 0, "too_close_to_tell": 1}, "mean_difference": 0.04, "mean_absolute_difference_as_percent_of_the_mean_size": 61.5, "mean_absolute_difference_in_changes_between_members_as_percent_of_their_mean_size": null}, "r²SCAN against HSE06": {"on_each_member's_sign": {"agree": 1, "disagree": 0, "too_close_to_tell": 1}, "on_each_pair's_order": {"agree": 0, "disagree": 0, "too_close_to_tell": 1}, "mean_difference": -0.02, "mean_absolute_difference_as_percent_of_the_mean_size": 30.8, "mean_absolute_difference_in_changes_between_members_as_percent_of_their_mean_size": null}, "RPBE against HSE06": {"on_each_member's_sign": {"agree": 1, "disagree": 0, "too_close_to_tell": 1}, "on_each_pair's_order": {"agree": 0, "disagree": 0, "too_close_to_tell": 1}, "mean_difference": -0.035, "mean_absolute_difference_as_percent_of_the_mean_size": 53.8, "mean_absolute_difference_in_changes_between_members_as_percent_of_their_mean_size": null}}}, {"quantity": "the reaction energy, in eV", "methods_and_checks": ["Plane-wave PAW DFT, with waves that fade out about a cutoff of 510 eV and end at 561, the one k-point (¼, ¼, ¼) and 0.01 eV of Gaussian smearing. A learned potential proposed each route, and r²SCAN and HSE06 each relaxed its ends and its elastic band, unless a member's note says otherwise. The other hybrids are single points on HSE06's path, and the other functionals on r²SCAN's. Each member has its own lowest route, so the partner atoms can differ, as well as what the series changes. A route has a start and an end. Each is this route's own local minimum, with the reactants or the products side by side, and their lowest form can lie well under it. Against 10 measured activation energies of H₂'s reaction with dangling bonds and of the H's loss, with zero-point terms, HSE06 was 0.35 eV off on average (16% of their size). That missed our marks, but beat predicting no change between like cases. The others' mean misses were: HISS 0.36 eV (17%), r²SCAN 0.39 eV (18%). At the Si and Ge of a channel, its barriers counted from H₂ in the gas were on average 0.33 eV too low (21%), and its energies to free an H atom 0.48 eV too high (18%). Some of the measured barriers count from H₂ dissolved in the oxide, which could move that first error by 0.1 eV (6%) either way. Those are all in Si, SiGe, SiC or SiO₂, and no other material's, passivant's or step's energy was checked. On Al₂O₃ on GaN(0001): The disorder of so small a cell leaves a built-in field of about 0.9 V/nm in the film, in HSE06, which shifts its levels with depth. The Al₂O₃ has partly ordered, following the crystal, with its O in five planes, so it is no true glass, though its band edges are taken as the glass's."], "members": [{"member": "a dangling bond on N, backed by three Ga, at H166, 1.0 Å into the GaN from interface 2, the N face, (000-1), of GaN under Al₂O₃", "note": "The two paths differ in whether Al173–O243 changes, so some of the functionals' spread may come from that.", "HSE06": 1.51, "HISS": 1.53, "r²SCAN": 1.53, "RPBE": 1.57}, {"member": "a dangling bond on N, backed by three Ga, at H167, 1.1 Å into the GaN from interface 2, the N face, (000-1), of GaN under Al₂O₃", "note": "In r²SCAN the end lies under 0.03 eV below the top, and so is hardly a minimum.", "HSE06": 2.14, "HISS": 2.26, "r²SCAN": 2.14, "RPBE": 2.01}], "agreement": {"margin": 0.05, "all methods": {"on_each_member's_sign": {"agree": 2, "disagree": 0}, "on_each_pair's_order": {"agree": 1, "disagree": 0}}, "HISS against HSE06": {"on_each_member's_sign": {"agree": 2, "disagree": 0}, "on_each_pair's_order": {"agree": 1, "disagree": 0}, "mean_difference": 0.07, "mean_absolute_difference_as_percent_of_the_mean_size": 3.8, "mean_absolute_difference_in_changes_between_members_as_percent_of_their_mean_size": 15.9}, "r²SCAN against HSE06": {"on_each_member's_sign": {"agree": 2, "disagree": 0}, "on_each_pair's_order": {"agree": 1, "disagree": 0}, "mean_difference": 0.01, "mean_absolute_difference_as_percent_of_the_mean_size": 0.5, "mean_absolute_difference_in_changes_between_members_as_percent_of_their_mean_size": 3.2}, "RPBE against HSE06": {"on_each_member's_sign": {"agree": 2, "disagree": 0}, "on_each_pair's_order": {"agree": 1, "disagree": 0}, "mean_difference": -0.035, "mean_absolute_difference_as_percent_of_the_mean_size": 5.2, "mean_absolute_difference_in_changes_between_members_as_percent_of_their_mean_size": 30.2}}}, {"quantity": "the top's height over the separated reactants, with the site neutral, any molecule in the gas and any carrier at the band edge of GaN, in eV", "methods_and_checks": ["Plane-wave PAW DFT, with waves that fade out about a cutoff of 510 eV and end at 561, the one k-point (¼, ¼, ¼) and 0.01 eV of Gaussian smearing. A learned potential proposed each route, and r²SCAN and HSE06 each relaxed its ends and its elastic band, unless a member's note says otherwise. The other hybrids are single points on HSE06's path, and the other functionals on r²SCAN's. Each member has its own lowest route, so the partner atoms can differ, as well as what the series changes. A route has a start and an end. Each is this route's own local minimum, with the reactants or the products side by side, and their lowest form can lie well under it. Against 10 measured activation energies of H₂'s reaction with dangling bonds and of the H's loss, with zero-point terms, HSE06 was 0.35 eV off on average (16% of their size). That missed our marks, but beat predicting no change between like cases. The others' mean misses were: HISS 0.36 eV (17%), r²SCAN 0.39 eV (18%). At the Si and Ge of a channel, its barriers counted from H₂ in the gas were on average 0.33 eV too low (21%), and its energies to free an H atom 0.48 eV too high (18%). Some of the measured barriers count from H₂ dissolved in the oxide, which could move that first error by 0.1 eV (6%) either way. Those are all in Si, SiGe, SiC or SiO₂, and no other material's, passivant's or step's energy was checked. On Al₂O₃ on GaN(0001): The disorder of so small a cell leaves a built-in field of about 0.9 V/nm in the film, in HSE06, which shifts its levels with depth. The Al₂O₃ has partly ordered, following the crystal, with its O in five planes, so it is no true glass, though its band edges are taken as the glass's."], "members": [{"member": "a dangling bond on N, backed by three Ga, at H166, 1.0 Å into the GaN from interface 2, the N face, (000-1), of GaN under Al₂O₃", "note": "The two paths differ in whether Al173–O243 changes, so some of the functionals' spread may come from that.", "HSE06": 1.6, "HISS": 1.65, "r²SCAN": 1.6, "RPBE": 1.62}, {"member": "a dangling bond on N, backed by three Ga, at H167, 1.1 Å into the GaN from interface 2, the N face, (000-1), of GaN under Al₂O₃", "note": "In r²SCAN the end lies under 0.03 eV below the top, and so is hardly a minimum.", "HSE06": 2.18, "HISS": 2.35, "r²SCAN": 2.15, "RPBE": 2.0}], "agreement": {"margin": 0.05, "all methods": {"on_each_member's_sign": {"agree": 2, "disagree": 0}, "on_each_pair's_order": {"agree": 1, "disagree": 0}}, "HISS against HSE06": {"on_each_member's_sign": {"agree": 2, "disagree": 0}, "on_each_pair's_order": {"agree": 1, "disagree": 0}, "mean_difference": 0.11, "mean_absolute_difference_as_percent_of_the_mean_size": 5.8, "mean_absolute_difference_in_changes_between_members_as_percent_of_their_mean_size": 20.7}, "r²SCAN against HSE06": {"on_each_member's_sign": {"agree": 2, "disagree": 0}, "on_each_pair's_order": {"agree": 1, "disagree": 0}, "mean_difference": -0.015, "mean_absolute_difference_as_percent_of_the_mean_size": 0.8, "mean_absolute_difference_in_changes_between_members_as_percent_of_their_mean_size": 5.2}, "RPBE against HSE06": {"on_each_member's_sign": {"agree": 2, "disagree": 0}, "on_each_pair's_order": {"agree": 1, "disagree": 0}, "mean_difference": -0.08, "mean_absolute_difference_as_percent_of_the_mean_size": 5.3, "mean_absolute_difference_in_changes_between_members_as_percent_of_their_mean_size": 34.5}}}]}